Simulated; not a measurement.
{"formula": "ScNpTiO6", "space_group": "P4_2nm", "property": "refractive index and optical absorption", "method": {"name": "r²SCAN by independent particles, moved to HSE06's gap, without excitons, local fields, phonons or spin–orbit coupling", "program": "dft", "known_error": "We have no test on magnets, and in our tests on 54 other crystals with direct gaps over 1.2 eV, it missed the refractive index measured below the gap by 3% on average."}, "notes": ["Spin–orbit coupling, which is left out, splits a partly filled f shell, and may change the gap and this spectrum markedly.", "The onsets share the error of HSE06's gap. We have no test on such magnets, and in our tests on four magnetic dioxides of actinides HSE06 missed the measured gap by 0.3 eV on average.", "Coordinates of k are in the reciprocal axes of the conventional cell.", "The remaining notes are on the crystal's structure and ground state.", "A partly filled 5f shell has several states in r²SCAN, and a calculation can end in one that is up to 0.1 eV per atom above the lowest, with another gap and another ranking of the magnetic orders.", "The ground state's moments on neptunium are the spins alone, without the orbital moments that spin–orbit coupling brings. The real moments on neptunium, and their order, may be quite different, or they may vanish.", "r²SCAN puts the filled 5f levels of neptunium too high and the empty ones too low, so the real gap may be much wider than r²SCAN's, as it was by 1.5 to 2 eV in our tests of three dioxides.", "With spin–orbit coupling a gap in r²SCAN is usually too narrow, so it needn't be nearer the real one than the gap without.", "r²SCAN can choose the wrong magnetic order, or give one to a crystal that really has none."], "caution": "Some of these results are doubtful; see the notes after them.", "structure": {"cell": {"a": 4.844, "c": 9.526}, "sites": [["Sc", "2a", 0, 0, 0], ["Np", "2a", 0, 0, 0.3372], ["Ti", "2a", 0, 0, 0.6758], ["O", "4c", 0.1821, 0.1821, 0.8255], ["O", "4c", 0.1882, 0.1882, 0.5124], ["O", "4c", 0.2026, 0.2026, 0.1692]], "relaxed_in": "r²SCAN", "starting_structure": "a calculated one from the Alexandria database"}, "values": {"refractive_index_at_long_wavelengths": 2.18, "electronic_permittivity": 4.77, "refractive_index_at_589_nm": 2.26, "refractive_index_at_589_nm_by_polarisation": {"across c": 2.2, "along c": 2.37}, "birefringence_at_long_wavelengths": 0.173, "birefringence_at_589_nm": 0.176, "abbe_number": 20, "onset_of_direct_absorption_at_1_per_μm_eV": 3.14, "onset_above_band_gap_eV": 0.11, "onset_of_direct_absorption_at_10_per_μm_eV": 3.61, "direct_absorption_at_589_nm_per_μm": 0, "efficiency_of_an_ideal_solar_cell_0.5_μm_thick_by_direct_absorption_percent": 3.1}, "ground_state": {"method": "r²SCAN", "program": "dft", "energy_above_hull_meV_per_atom": null, "magnetic_order": "ferromagnetic"}, "notes_on_the_results": {"notes": ["Every transition is moved up by 2.03 eV, which makes the least direct gap 3.11 eV, as in HSE06. The band gap in HSE06 is 3.03 eV, and without phonons nothing is absorbed between the two.", "The transition across r²SCAN's least direct gap, at a point near k = (0.21, 0.21, 0), is forbidden or nearly so: its Kane energy 2|p|²/m is under 0.01 eV. The first transition at that point whose mean Kane energy is 1 eV or more lies 3.04 eV higher.", "The polarisations' onsets lie close together: their spread, from where one reaches 1 per μm to where all do, is 0.02 eV.", "Up to 10 eV, the mean ε₂, smoothed by 0.1 eV, has peaks of 1.1 at 3.7 eV, 0.87 at 4.5 eV, 7.3 at 6.5 eV and 5.2 at 8.9 eV.", "Sunlight (AM1.5G) offers 1.7 mA/cm² above the band gap of 3.03 eV, of which a film 500 nm thick on a mirror, with no reflection at its front, absorbs 1.2 by direct transitions. With only the radiative loss of a perfect absorber with that gap, a film's efficiency would be 3.1%. That is as uncertain as the absorption near the edge.", "The shift exceeds the gap that it corrects, so the strength of the absorption near the edge is uncertain. Where that absorption is strong, the index is uncertain too, even at long wavelengths. In a magnet one shift for all transitions is crude, and those within an ion's own shell, which colour many such crystals, are missing. With Np, spin–orbit coupling could lower the edge by anything from almost nothing to about 1.2 eV, and no value from this spectrum is corrected for that. If p, d or f levels of Np form a band edge, spin–orbit coupling mixes them, which can brighten a weak or forbidden transition, though not one that parity forbids. r²SCAN misplaces the f levels of Np, so the transitions from or to them are unreliable.", "The remaining notes are on the crystal's structure and ground state.", "A run with spin–orbit coupling can settle in several states, so it was started both afresh and from the saved density of a run without the coupling. The start from the density gives the values with the coupling, since it ended 32 meV per Np atom below the fresh start, which had a gap of 0.71 eV. These starts can't rule out a still lower state. Each run that read the density was on the DFT code, and its time includes a repeat of the run that saved it."]}, "run_times": {"this_property": ["HSE06 single point with band energies, 2 runs (18 atoms, 75 k-points, bands at 7 k-points, spin-polarised): 10 to 12 min each on 16 vCPUs (Intel Xeon).", "PBEsol+U single point, 2 runs (18 atoms, 18 k-points, spin-polarised): 13 to 22 s each on 4 vCPUs (Intel Xeon).", "PBEsol+U search for the lowest filling of the orbitals (18 atoms, 18 k-points, spin-polarised, light settings): 2.4 min on 4 vCPUs (Intel Xeon).", "r²SCAN single point with independent-particle optics, 2 runs (18 atoms, 200 k-points, spin-polarised): 74 s (1 k-point for the optics, 67 empty bands) and 6.5 min (95 empty bands, k·p interpolation between the k-points) on 16 vCPUs (Intel Xeon).", "Together these used 8.2 vCPU-hours."]}}